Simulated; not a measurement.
{"formula": "YAg2", "space_group": "I4/mmm", "property": "relaxed structure and ground state", "method": {"name": "PBEsol", "program": "dft", "in_general": "The crystal is relaxed with density functional theory in a plane-wave PAW code, using PBEsol, a GGA functional, with spin. DFT starts from a learned potential's guess (PET-MAD or PET-OMat) where that lies near the starting structure, and from the starting structure too where the guess goes far. A few collinear magnetic orders are tried wherever a moment survives, and the relaxation keeps the starting symmetry unless such an order lowers it. All this is at 0 K, for perfectly ordered crystals, without zero-point energy, spin–orbit coupling, a Hubbard U or long-range dispersion forces."}, "structure": {"cell": {"a": 3.674, "c": 9.115}, "sites": [["Y", "2a", 0, 0, 0], ["Ag", "4e", 0, 0, 0.329]], "relaxed_in": "PBEsol", "starting_structure": "a calculated one from the Materials Project", "before_relaxation": {"space_group": "I4/mmm", "cell": {"a": 3.72, "c": 9.217}, "sites": [["Y", "2a", 0, 0, 0], ["Ag", "4e", 0, 0, 0.3293]]}}, "values": {"volume_Å3_per_atom": 20.5, "density_g_per_cm3": 8.22, "formation_energy_eV_per_atom": -0.35, "band_gap_eV": 0.0, "magnetic_order": "none"}, "notes_on_the_results": {"notes": ["Relaxed YAg₂: space group I4/mmm, 3 atoms in the primitive cell, 20.50 Å³ per atom, 8.22 g/cm³", "Neighbours: Y has 10 Ag (2 at 3.00 and 8 at 3.03 Å) and 4 Y at 3.67 Å. Ag has 5 Ag (4 at 2.97 and 1 at 3.12 Å) and 5 Y (1 at 3.00 and 4 at 3.03 Å).", "Formation energy: −0.350 eV per atom, from hcp Y (space group P6_3/mmc) and fcc Ag (space group Fm-3m).", "Magnetism: no moments. No lower state came from starting with parallel spins.", "Band gap (PBEsol): none, so it is a metal. The density of states at the Fermi level, averaged over about 0.1 eV, is 0.41 per eV per atom."]}, "run_times": {"this_calculation": ["PBEsol single point, 4 runs (3 atoms): from 4 s (147 k-points, spin-polarised) to 5 s (512 k-points, spin-polarised, light settings) on 4 vCPUs (AMD EPYC), summing to 17 s.", "PBEsol relaxation, 2 runs (3 atoms): 5 s (576 k-points, 5 steps) and 14 s (3,888 k-points, 4 steps) on 4 vCPUs (AMD EPYC).", "PBEsol single point with band energies (3 atoms, 864 k-points, bands at 336 k-points): 7 s on 4 vCPUs (AMD EPYC).", "Together these used 2.9 vCPU-minutes."]}}